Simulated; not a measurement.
{"subject": "A step of wet etching: the Al–Sb bond of AlCl₂(H₂O)–SbH₂, attacked in water by H₃PO₄, with 3 further water molecules", "context": "The cluster is a free molecule that stands for one site of AlSb, with no lattice to hold it. A metal starts with at most four neighbours here, fewer than it has in many solids, and so may react far more easily than its film. Its levels include its uptake of water, which is taken to be fast, so they aren't like for like with a nonmetal's. It can take up only the case's own few waters, which it shares with any second metal, so it may still have too few. The etchant is met in hot phosphoric acid. Clusters and etchants are crossed systematically, so this needn't be a workable etch, and one step's rate isn't a film's etch rate.", "cluster_smiles": "[OH2]->[Al:1]([Cl])([Cl])[SbH2:2]", "etchant_smiles": "[OH:3]P(O)(O)=O", "numbered_atoms": "1 is the centre, 2 leaves it, and 3 or an atom like it attacks. Protons on N, O, S and halogens are free to move, so the names are of the starting forms.", "total_charge": 0, "method": {"search": "A learned potential (OrbMol-v2), with a correction for the solvent that we fitted to DFT, searched at random for the complexes, intermediates and saddles, with protons passing directly or by way of the other molecules. It kept only paths on which the named etchant breaks the named bond, though a water may bind the centre too, and which leave the cluster's other bonds whole. So an attack by another of the molecules, on another bond or on a capping group may be faster. Most of that search ran on a quicker network that we taught to copy the potential, which then refined the lowest. A second search tried more of the waters on each metal, and other ways of sharing them and their protons, at the minima and saddles of the likelier paths, and a third did so again at those that then seemed to decide the barrier. DFT converged those that seemed clearly lower, and ωB97M-V chose among them. B3LYP-D4 binds each of a metal's ligands about 10 kJ/mol more weakly than ωB97M-V. That, and its liking for H₃O⁺, were then allowed for in choosing those forms, the paths and the side wells. All structures are closed shells, so no path by way of radicals, or of the solid's own electrons and holes, was searched.", "structures_and_vibrations": "B3LYP-D4 in PySCF, in a C-PCM continuum of water with SMD's radii (but at least 2 Å for metals), then converged the lowest candidates, followed each saddle downhill to both its ends by relaxations in short steps, and gave the vibrations, by differences of its forces. Its basis is def2-SVP on H to F, and def2-TZVP on heavier atoms without the main groups' f functions, with diffuse functions on N, chalcogens and halogens. Every structure, vibration and energy here is from DFT or beyond. ", "energies": "Final energies are single points by PySCF, in the def2-TZVPD basis with density fitting, in SMD's continuum of water at 25 °C, with SMD18's radii for Br and I and at least 2 Å for each metal. Elements past Kr have def2's scalar-relativistic core potentials, and there is no other relativity, no spin–orbit coupling and no counterpoise correction. The second continuum is C-PCM, with 1.2 times the van der Waals radii (1.32 Å for H, and at least 2.4 Å for metals) and no surface tensions. The values in a vacuum are on the same structures. There most ions with two or more negative charges don't bind their last electrons, which only the basis holds in. CCSD(T) is a composite estimate of its basis limit in a vacuum, with ωB97M-V's solvation energy added: Hartree–Fock in quadruple zeta, MP2's correlation extrapolated from triple and quadruple zeta (both by PySCF), and Psi4's DLPNO-CCSD(T) less its local MP2 in triple zeta, with its normal cut-offs, but for a tight one on pairs and looser ones on triples. The bases are jun-cc-pV(n+d)Z for H, B to F and Al to Cl, cc-pwCVnZ for the d block, and aug-cc-pwCVnZ less its highest diffuse shell for the heavier p block, with core potentials from Cu on. The d block's outer cores and the heavier p block's d shells are correlated, and other cores are frozen. On 14 small reactions of ours, the local approximation was 0.014 eV (0.6% of their mean size) from canonical CCSD(T) on average, and at most 0.04 eV (3%), and bound every complex a little too weakly.", "charges_and_bond_orders": "Charges, Wiberg's bond orders (both in intrinsic atomic orbitals) and frontier levels are ωB97M-V's in SMD. Atoms are numbered by their lines in that point's own structure, and angles are in degrees.", "free_energies": "A free energy adds to each method's energy the zero-point and thermal terms of a rigid rotor and harmonic oscillator, with Grimme's free-rotor entropy for soft modes, at 1 mol/L. Each state is the lowest arrangement that was found for it, with no symmetry number or entropy of conformers, so values are for one bond. Changes of conformer and of hydrogen bonds, the moves of protons away from an intermediate's centre or within the reactants' and products' complexes, and a metal's uptake of water are all taken to be fast.", "barriers_and_rates": "The barrier is the largest rise in free energy along the path, from the separate reactants, their complex, or any intermediate that is reached before that rise's top. B3LYP-D4, with estimated thermal terms, judges which minima off the path are so reached. But where such a minimum seemed deep enough to raise the barrier, and its way in lay within about 30 kJ/mol of that top, ωB97M-V at 25 °C settles it for all methods. Every method's barrier is along the path that is lowest by ωB97M-V, which needn't be its own lowest. Rates are Eyring's, with no tunnelling or recrossing. The continuum is that of pure water at 25 °C at every temperature, which is a rough stand-in for a hot or concentrated bath, and its own entropy is counted in the energy. Bringing molecules together costs a gas's entropy here, so a barrier from the separate reactants probably grows too fast with temperature, by roughly 15 kJ/mol in 100 K, and these rates give no reliable activation energy."}, "known_errors": "These calculations missed their check against measurements, in every method. On 31 measured rates of molecules in water, ωB97M-V's barriers are 13 kJ/mol (17%) off on average, which is over a hundredfold in rate. It orders 49 of 53 clearly different pairs of molecules' rates rightly, but its differences are about as far off as the measured ones are large. Against 19 etch rates of Si, Ge and their compounds, each taken as one site's barrier, it's 27 kJ/mol (30%) off, and orders only 16 of 21 clear pairs rightly, so it doesn't predict selectivities. Its 22 activation energies are 30 kJ/mol (51%) too low on average. No molecule tested an oxidation, fluoride's attack on Si, or any bond of Si or Ge but Si–O, and nothing tested HfO₂, ZrO₂, a low-k film or any III–V compound but AlN. For metals, ωB97M-V's barriers are 15 kJ/mol (29%) too low on average for eight exchanges on dissolved Al and Ga. Against nine etch rates of metals' oxides they are 44 (54%) too low, and order only 8 of 14 clear pairs rightly. In our own tests, three new searches in place of the one, with an earlier and less thorough way of following them up, moved 102 barriers by 4 kJ/mol (6%) on average, 13 of them by over 10, and by at most 26. Converging and vibrating the structures again in a triple-zeta basis on every atom moved 21 smaller cases' barriers by 1.2 kJ/mol (1.4%) on average, and by at most 4. The forces leave out the grid's response. Adding it, on a finer grid, moved 34 structures' free energies by 0.3 kJ/mol on average (0.4% of a typical barrier), and by at most 3.", "separate_reactants": {"about": "The zero of every level is the cluster alone at 1 mol/L, and the etchant together with its waters at 1 mol/L, each in the continuum. Its metal has taken up no more water there, so the other levels include any that it then binds.", "cluster": {"centre": "Al2", "centre's_charge": 0.91, "centre's_neighbours": [{"atoms": "Al2–Sb5", "group": "SbH₂, which leaves", "length_ang": 2.647, "bond_order": 0.93, "charge": 0.02}, {"atoms": "Al2–O1", "group": "OH₂", "length_ang": 1.894, "bond_order": 0.38, "charge": -0.7, "hydrogen_bonds_accepted": 0, "angle_from_the_leaving_atom": 109}, {"atoms": "Al2–Cl3", "group": "Cl", "length_ang": 2.176, "bond_order": 0.78, "charge": -0.48, "hydrogen_bonds_accepted": 0, "angle_from_the_leaving_atom": 115}, {"atoms": "Al2–Cl4", "group": "Cl", "length_ang": 2.172, "bond_order": 0.79, "charge": -0.47, "hydrogen_bonds_accepted": 0, "angle_from_the_leaving_atom": 116}], "highest_filled_eV": -8.376, "lowest_empty_eV": 0.508}, "etchant_with_its_waters": {"molecules": "H₃PO₄ + 3 H₂O", "highest_filled_eV": -11.023, "imaginary_modes_counted_as_real_per_cm": ["14i"]}}, "mechanism": "binding first: the metal takes a new group, beside its waters or in place of one, and the bond breaks afterwards", "lowest_path_found": [{"point": "the reactants' complex", "molecules": "AlSbH₄OCl₂ + H₃PO₄ + 3 H₂O", "free_energy_at_25_C_kJ_per_mol": {"ωB97M-V": 6.5, "PBE0-D3(BJ)": -5.4, "r²SCAN-D4": -2.6, "LC-ωPBE-D3(BJ)": 2.8, "ωB97M-V in C-PCM": -1.8}, "energy_without_thermal_terms_by_ωB97M-V_kJ_per_mol": -61.4, "centre": "Al2", "centre's_charge": 0.91, "centre's_neighbours": [{"atoms": "Al2–Sb5", "group": "SbH₂, which leaves", "length_ang": 2.651, "bond_order": 0.92, "charge": -0.01}, {"atoms": "Al2–O1", "group": "OH₂", "length_ang": 1.831, "bond_order": 0.44, "charge": -0.76, "hydrogen_bonds_accepted": 0, "angle_from_the_leaving_atom": 108}, {"atoms": "Al2–Cl3", "group": "Cl", "length_ang": 2.2, "bond_order": 0.73, "charge": -0.47, "hydrogen_bonds_accepted": 1, "angle_from_the_leaving_atom": 112}, {"atoms": "Al2–Cl4", "group": "Cl", "length_ang": 2.177, "bond_order": 0.79, "charge": -0.47, "hydrogen_bonds_accepted": 0, "angle_from_the_leaving_atom": 119}]}, {"point": "saddle 1", "what": "Between the two ends of its descents, Al2–O8 forms and H19 moves from O8 to O12.", "unstable_mode_per_cm": "472i", "that_mode_mostly_changes": ["O12–H19", "O8–H19"], "free_energy_at_25_C_kJ_per_mol": {"ωB97M-V": 24.8, "PBE0-D3(BJ)": 19.5, "r²SCAN-D4": 16.8, "LC-ωPBE-D3(BJ)": 21.2, "ωB97M-V in C-PCM": 20.1}, "energy_without_thermal_terms_by_ωB97M-V_kJ_per_mol": -39.4, "centre": "Al2", "centre's_charge": 0.91, "centre's_neighbours": [{"atoms": "Al2–Sb5", "group": "SbH₂, which leaves", "length_ang": 2.679, "bond_order": 0.87, "charge": -0.05}, {"atoms": "Al2–O1", "group": "OH₂", "length_ang": 1.88, "bond_order": 0.4, "charge": -0.72, "hydrogen_bonds_accepted": 0, "angle_from_the_leaving_atom": 128}, {"atoms": "Al2–Cl3", "group": "Cl", "length_ang": 2.281, "bond_order": 0.66, "charge": -0.55, "hydrogen_bonds_accepted": 0, "angle_from_the_leaving_atom": 103}, {"atoms": "Al2–Cl4", "group": "Cl", "length_ang": 2.202, "bond_order": 0.74, "charge": -0.5, "hydrogen_bonds_accepted": 0, "angle_from_the_leaving_atom": 118}, {"atoms": "Al2–O8", "group": "OH(P)", "length_ang": 2.216, "bond_order": 0.23, "charge": -0.89, "hydrogen_bonds_accepted": 0, "angle_from_the_leaving_atom": 82}], "other_changing_bonds": [{"atoms": "O8–H19", "length_ang": 1.169, "bond_order": 0.45}, {"atoms": "O12–H19", "length_ang": 1.25, "bond_order": 0.38}]}, {"point": "intermediate 1", "what": "an intermediate with the bond whole, and a new group other than water on the metal", "molecules": "AlSbH₅PO₄Cl₂ + 4 H₂O", "free_energy_at_25_C_kJ_per_mol": {"ωB97M-V": -24.8, "PBE0-D3(BJ)": -38.1, "r²SCAN-D4": -35.8, "LC-ωPBE-D3(BJ)": -31.8, "ωB97M-V in C-PCM": -38.4}, "energy_without_thermal_terms_by_ωB97M-V_kJ_per_mol": -86.3, "centre": "Al2", "centre's_charge": 0.89, "centre's_neighbours": [{"atoms": "Al2–Sb5", "group": "SbH₂, which leaves", "length_ang": 2.65, "bond_order": 0.91, "charge": -0.02}, {"atoms": "Al2–Cl3", "group": "Cl", "length_ang": 2.2, "bond_order": 0.73, "charge": -0.47, "hydrogen_bonds_accepted": 1, "angle_from_the_leaving_atom": 113}, {"atoms": "Al2–Cl4", "group": "Cl", "length_ang": 2.202, "bond_order": 0.74, "charge": -0.46, "hydrogen_bonds_accepted": 1, "angle_from_the_leaving_atom": 117}, {"atoms": "Al2–O9", "group": "O(P)", "length_ang": 1.786, "bond_order": 0.49, "charge": -0.99, "hydrogen_bonds_accepted": 0, "angle_from_the_leaving_atom": 111}]}, {"point": "saddle 2", "what": "Between the two ends of its descents, Al2–Sb5 breaks, H20 moves from O9 to O13 and H25 moves from O13 to Sb5.", "unstable_mode_per_cm": "1189i", "that_mode_mostly_changes": ["O13–H25", "Sb5–H25"], "free_energy_at_25_C_kJ_per_mol": {"ωB97M-V": 8.4, "PBE0-D3(BJ)": 8.0, "r²SCAN-D4": -1.0, "LC-ωPBE-D3(BJ)": 0.6, "ωB97M-V in C-PCM": -6.3}, "energy_without_thermal_terms_by_ωB97M-V_kJ_per_mol": -50.8, "centre": "Al2", "centre's_charge": 1.0, "centre's_neighbours": [{"atoms": "Al2–Sb5", "group": "SbH₃, which leaves", "length_ang": 2.804, "bond_order": 0.62, "charge": 0.12}, {"atoms": "Al2–O1", "group": "OH₂", "length_ang": 1.953, "bond_order": 0.34, "charge": -0.71, "hydrogen_bonds_accepted": 0, "angle_from_the_leaving_atom": 174}, {"atoms": "Al2–Cl3", "group": "Cl", "length_ang": 2.354, "bond_order": 0.56, "charge": -0.52, "hydrogen_bonds_accepted": 1, "angle_from_the_leaving_atom": 91}, {"atoms": "Al2–Cl4", "group": "Cl", "length_ang": 2.291, "bond_order": 0.64, "charge": -0.55, "hydrogen_bonds_accepted": 0, "angle_from_the_leaving_atom": 97}, {"atoms": "Al2–O10", "group": "O(P)", "length_ang": 1.849, "bond_order": 0.43, "charge": -1.01, "hydrogen_bonds_accepted": 0, "angle_from_the_leaving_atom": 88}, {"atoms": "Al2–O12", "group": "OH₂", "length_ang": 2.001, "bond_order": 0.3, "charge": -0.69, "hydrogen_bonds_accepted": 0, "angle_from_the_leaving_atom": 88}], "other_changing_bonds": [{"atoms": "Sb5–H25", "length_ang": 1.974, "bond_order": 0.56}, {"atoms": "O13–H25", "length_ang": 1.259, "bond_order": 0.37}], "other_imaginary_modes_counted_as_real_per_cm": ["7i"]}, {"point": "the products' complex", "molecules": "AlH₈PO₇Cl₂ + SbH₃ + H₂O", "free_energy_at_25_C_kJ_per_mol": {"ωB97M-V": -117.0, "PBE0-D3(BJ)": -92.8, "r²SCAN-D4": -111.7, "LC-ωPBE-D3(BJ)": -109.4, "ωB97M-V in C-PCM": -121.1}, "energy_without_thermal_terms_by_ωB97M-V_kJ_per_mol": -182.5, "centre": "Al2", "centre's_charge": 1.2, "centre's_neighbours": [{"atoms": "Al2–Sb5", "group": "SbH₃, which leaves", "length_ang": 4.852, "bond_order": 0, "charge": 0.38}, {"atoms": "Al2–Cl3", "group": "Cl", "length_ang": 2.287, "bond_order": 0.64, "charge": -0.56, "hydrogen_bonds_accepted": 0}, {"atoms": "Al2–Cl4", "group": "Cl", "length_ang": 2.312, "bond_order": 0.63, "charge": -0.57, "hydrogen_bonds_accepted": 0}, {"atoms": "Al2–O6", "group": "O(P)", "length_ang": 1.849, "bond_order": 0.43, "charge": -1.01, "hydrogen_bonds_accepted": 0}, {"atoms": "Al2–O11", "group": "OH₂", "length_ang": 1.967, "bond_order": 0.33, "charge": -0.71, "hydrogen_bonds_accepted": 0}, {"atoms": "Al2–O12", "group": "OH₂", "length_ang": 1.968, "bond_order": 0.33, "charge": -0.68, "hydrogen_bonds_accepted": 0}, {"atoms": "Al2–O13", "group": "OH₂", "length_ang": 1.96, "bond_order": 0.34, "charge": -0.71, "hydrogen_bonds_accepted": 0}], "imaginary_modes_counted_as_real_per_cm": ["23i"]}], "barrier": {"at_25_C_kJ_per_mol": {"ωB97M-V": 33.2, "PBE0-D3(BJ)": 46.1, "r²SCAN-D4": 34.8, "LC-ωPBE-D3(BJ)": 32.4, "ωB97M-V in C-PCM": 32.1}, "range_over_the_methods_kJ_per_mol": 14.0, "that_range_as_percent_of_ωB97M-V's_barrier": 42, "by_ωB97M-V_it_runs": "from intermediate 1 to saddle 2", "its_parts_by_ωB97M-V_kJ_per_mol": {"energy_in_a_vacuum": 96.8, "the_continuum": -61.4, "zero_point_energy": -5.4, "thermal_enthalpy": -2.2, "minus_T_times_entropy": 5.4}, "the_same_rise_by_the_structures'_B3LYP-D4_kJ_per_mol": 54.2}, "rates": [{"celsius": 25, "barrier_by_ωB97M-V_kJ_per_mol": 33.2, "log10_of_the_rate_per_second_with_1_mol_per_L_of_etchant": {"ωB97M-V": 7.0, "PBE0-D3(BJ)": 4.7, "r²SCAN-D4": 6.7, "LC-ωPBE-D3(BJ)": 7.1, "ωB97M-V in C-PCM": 7.2}}, {"celsius": 80, "barrier_by_ωB97M-V_kJ_per_mol": 37.2, "log10_of_the_rate_per_second_with_1_mol_per_L_of_etchant": {"ωB97M-V": 7.4, "PBE0-D3(BJ)": 6.0, "r²SCAN-D4": 7.7, "LC-ωPBE-D3(BJ)": 7.9, "ωB97M-V in C-PCM": 8.1}}, {"celsius": 160, "barrier_by_ωB97M-V_kJ_per_mol": 55.1, "log10_of_the_rate_per_second_with_1_mol_per_L_of_etchant": {"ωB97M-V": 6.3, "PBE0-D3(BJ)": 6.9, "r²SCAN-D4": 7.3, "LC-ωPBE-D3(BJ)": 6.7, "ωB97M-V in C-PCM": 6.9}}], "net_reaction": {"about": "That bond's reaction with the neutral reagent, between separate molecules in the continuum with no explicit water, each at 1 mol/L but for water, which is pure. Against eight measured equilibria, ωB97M-V's net reactions are 28 kJ/mol (109%) too favourable for the four in which HF replaces a borate's OH, and 6 (47%) off on average for the rest.", "smiles": "O=P(O)(O)O + [OH2]->[Al]([Cl])([Cl])[SbH2] >> O=P(O)(O)[O][Al](<-[OH2])([Cl])[Cl] + [SbH3]", "free_energy_at_25_C_kJ_per_mol": {"ωB97M-V": -114.0, "PBE0-D3(BJ)": -102.3, "r²SCAN-D4": -118.1, "LC-ωPBE-D3(BJ)": -109.7, "CCSD(T)": -112.7, "ωB97M-V in C-PCM": -120.2}, "energy_without_thermal_terms_by_ωB97M-V_kJ_per_mol": -116.3}, "other_saddles_or_held_points": {"about": "These are the structures' own B3LYP-D4 energies, with no thermal terms, above the reactants' complex. None is on the paths above.", "list": [{"between": ["an intermediate with the bond whole, and a new group other than water on the metal", "an intermediate with the bond whole, and a new group other than water on the metal"], "is_a_saddle": true, "energy_kJ_per_mol": 14.3, "changing_bonds_ang": ["Al–O 2.44"]}, {"between": ["the products' complex", "an intermediate with the bond whole, and a new group other than water on the metal"], "is_a_saddle": true, "energy_kJ_per_mol": 16.1, "changing_bonds_ang": ["Al–Sb 3.39"]}, {"between": ["an intermediate with the bond whole, and a new group other than water on the metal", "an intermediate with the bond whole, and a new group other than water on the metal"], "is_a_saddle": true, "energy_kJ_per_mol": 21.3, "changing_bonds_ang": ["Al–O 2.35"]}, {"between": ["intermediate 1", "an intermediate with the bond whole, and a new group other than water on the metal"], "is_a_saddle": true, "energy_kJ_per_mol": 33.6, "changing_bonds_ang": ["Sb–H 1.86", "O–H 1.38"]}, {"between": ["the reactants' complex", "an intermediate with the bond whole, and a new group other than water on the metal"], "is_a_saddle": true, "energy_kJ_per_mol": 42.0, "changing_bonds_ang": ["Al–O 2.78"]}]}, "starts_in_the_search": 8751, "series": ["AlCl₂(H₂O) bound to an element of group V, in which what changes is the group that leaves", "AlCl₂(H₂O)–SbH₂ with each etchant"], "structures_ang": {"the separate cluster": ["O -0.178 -0.324 -1.407", "Al 0.128 -0.786 0.405", "Cl 2.084 -1.737 0.403", "Cl -1.398 -2.296 0.731", "Sb -0.046 1.401 1.887", "H -0.087 -0.965 -2.138", "H 0.111 0.547 -1.736", "H 0.892 2.291 0.751", "H -1.506 1.868 1.105"], "the reactants' complex": ["O 0.874 -0.075 -1.490", "Al 2.412 0.764 -0.960", "Cl 1.765 2.739 -0.236", "Cl 3.547 1.096 -2.788", "Sb 3.499 -0.694 0.967", "O -2.590 -0.863 -0.918", "P -2.520 0.677 -1.220", "O -2.628 1.456 0.125", "O -3.861 0.992 -1.989", "O -1.362 1.066 -2.074", "O 0.139 -1.043 2.460", "O -0.618 1.492 1.661", "O -0.337 -1.886 -0.045", "H 0.525 -0.842 -0.936", "H 0.042 0.431 -1.786", "H 4.973 0.190 0.933", "H 4.116 -1.865 -0.131", "H -1.746 -1.289 -0.560", "H -1.793 1.444 0.747", "H -4.687 0.828 -1.500", "H -0.289 -1.434 3.239", "H 1.097 -1.097 2.629", "H -0.342 0.595 1.968", "H 0.142 1.843 1.161", "H -0.182 -2.834 -0.175", "H -0.179 -1.691 0.917"], "saddle 1": ["O -0.387 0.533 -3.222", "Al -1.045 -0.934 -2.248", "Cl -2.490 -1.381 -3.956", "Cl 0.308 -2.655 -2.483", "Sb -2.656 -0.883 -0.108", "O 2.274 1.227 0.265", "P 0.892 1.318 -0.474", "O 0.423 -0.147 -0.786", "O -0.145 1.979 0.500", "O 0.994 2.112 -1.730", "O 1.951 -0.116 2.516", "O 1.138 -1.903 0.716", "O -0.669 0.658 2.713", "H -0.911 0.900 -3.953", "H 0.168 1.262 -2.786", "H -4.122 -1.311 -0.903", "H -2.990 0.792 -0.312", "H 2.252 0.776 1.165", "H 0.774 -1.009 -0.078", "H -0.362 1.483 1.352", "H 1.063 0.169 2.838", "H 2.547 -0.140 3.280", "H 1.834 -2.447 0.310", "H 1.556 -1.417 1.477", "H -1.305 -0.045 2.490", "H -1.092 1.180 3.415"], "intermediate 1": ["O 1.522 2.561 0.316", "Al -1.775 0.419 0.795", "Cl -1.750 2.602 0.522", "Cl -3.734 -0.275 0.069", "Sb -1.095 -0.309 3.251", "O 1.336 -1.551 0.523", "P 0.417 -1.280 -0.689", "O 1.235 -0.899 -1.948", "O -0.593 -0.173 -0.405", "O -0.265 -2.639 -0.976", "O 2.266 1.402 -2.034", "O -2.580 -2.541 -2.024", "O 2.312 0.393 1.763", "H -1.186 -2.606 -1.445", "H 1.909 3.422 0.540", "H -2.665 0.010 3.883", "H -1.507 -1.952 2.944", "H 1.745 -0.725 1.032", "H 2.034 1.223 1.297", "H 0.554 2.683 0.378", "H 1.653 0.058 -1.984", "H 1.993 1.893 -1.217", "H -2.566 -2.201 -2.934", "H -3.046 -1.857 -1.505", "H 1.871 0.427 2.628", "H 1.915 1.917 -2.778"], "saddle 2": ["O 1.354 -1.149 1.887", "Al -0.415 -0.889 1.102", "Cl -0.667 1.167 2.219", "Cl -1.302 -2.142 2.802", "Sb -2.812 -0.504 -0.301", "O -0.034 2.319 -0.523", "P 0.717 1.090 -1.200", "O 2.268 1.394 -1.141", "O 0.312 1.020 -2.636", "O 0.458 -0.144 -0.347", "O 3.190 0.727 1.289", "O -0.188 -2.603 0.094", "O -2.238 0.878 -3.145", "H 2.052 -0.462 1.696", "H 1.393 -1.351 2.835", "H -3.711 -1.946 -0.475", "H -4.008 0.302 0.612", "H -0.254 2.154 0.431", "H 2.676 1.196 -0.250", "H -1.237 0.972 -2.990", "H 4.106 0.405 1.309", "H 3.165 1.468 1.917", "H -0.123 -3.424 0.610", "H 0.533 -2.616 -0.559", "H -2.632 0.356 -2.069", "H -2.602 1.781 -3.166"], "the products' complex": ["O -1.714 1.985 -0.696", "Al -0.452 -1.395 1.152", "Cl -1.903 -2.936 2.018", "Cl 1.445 -2.606 1.677", "Sb 0.721 0.402 -3.200", "O 0.512 -0.046 0.334", "P 1.351 1.149 0.773", "O 2.833 1.007 0.213", "O 0.791 2.424 0.026", "O 1.441 1.326 2.255", "O -2.037 -0.347 0.643", "O -0.588 -2.259 -0.612", "O -0.401 -0.445 2.865", "H 0.311 0.264 2.864", "H -2.381 2.684 -0.603", "H 2.296 0.861 -2.678", "H 1.310 0.078 -4.784", "H -2.826 -0.345 1.206", "H -1.948 0.543 0.212", "H -0.172 2.343 -0.242", "H -0.545 -3.229 -0.641", "H -0.274 -0.987 3.660", "H 0.014 -1.930 -1.306", "H 1.015 -1.233 -2.736", "H 2.882 0.918 -0.758", "H -1.682 1.771 -1.645"]}, "run_times": ["search by a learned potential (OrbMol-v2) plus a model of solvation (26 atoms): 541 s on 32 vCPUs (AMD EPYC).", "convergence of saddles, with the descents to their ends, by B3LYP-D4 in C-PCM water, in PySCF, 14 runs (26 atoms): 354 to 2,084 s each on 16 vCPUs (AMD EPYC, Intel Xeon).", "relaxation of the lowest candidates by B3LYP-D4 in C-PCM water, in PySCF, 4 runs (26 atoms): 595 to 935 s each on 16 vCPUs (AMD EPYC, Intel Xeon).", "search by a learned potential (OrbMol-v2) plus a model of solvation, 5 runs (13 to 26 atoms): 104 to 2,183 s each on 16 vCPUs (AMD EPYC, Intel Xeon).", "vibrations by B3LYP-D4 in C-PCM water, in PySCF, 5 runs (26 atoms): 601 to 1,359 s each on 32 vCPUs (AMD EPYC).", "def2-TZVPD single points in PySCF, in four functionals in SMD water, and in ωB97M-V also in C-PCM and a vacuum, 11 runs (26 atoms): 657 to 923 s each on 8 vCPUs (AMD EPYC, Intel Xeon).", "search by a learned potential (OrbMol-v2) plus a model of solvation, 3 runs (4 to 9 atoms): 12 to 179 s each on 4 vCPUs (AMD EPYC).", "relaxation of the lowest candidates by B3LYP-D4 in C-PCM water, in PySCF, 5 runs (4 to 17 atoms): 12 to 276 s each on 4 vCPUs (AMD EPYC, Intel Xeon).", "vibrations by B3LYP-D4 in C-PCM water, in PySCF, 3 runs (4 to 9 atoms): 13 to 196 s each on 4 vCPUs (AMD EPYC, Intel Xeon).", "vibrations by B3LYP-D4 in C-PCM water, in PySCF, 3 runs (13 to 17 atoms): 196 to 213 s each on 16 vCPUs (AMD EPYC, Intel Xeon).", "def2-TZVPD single points in PySCF, in four functionals in SMD water, and in ωB97M-V also in C-PCM and a vacuum, 6 runs (4 to 17 atoms): 24 to 306 s each on 4 vCPUs (AMD EPYC, Intel Xeon).", "relaxation of the lowest candidates by B3LYP-D4 in C-PCM water, in PySCF (13 atoms): 161 s on 8 vCPUs (AMD EPYC)."]}